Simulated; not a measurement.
{"formula": "Ca(SeH)I", "space_group": "P6_3mc", "property": "relaxed structure and formation energy", "method": {"name": "r²SCAN+rVV10", "program": "dft", "known_error": "On layered crystals in our tests, it missed measured formation enthalpies by 0.08 eV per atom and volumes by 1.9% on average. Its competing phases and elements may have used any of our builds. Put on one zero, their energies agreed within 0.13 meV per atom in nine of ten, but about one magnetic run in fifty ended in another state."}, "notes": ["The values with spin–orbit coupling rest on a further run, with no atom moved. All the others leave it out.", "The hull is built from a list of measured and predicted phases of these elements, in the same method. Most of those were relaxed by a learned potential and then loosely by DFT, which in a few left the potential's cell as it was.", "The formation energy leaves out zero-point energy, which matters with so much hydrogen.", "Our list of phases has no other structure of this formula, so none was compared.", "The gap in r²SCAN+rVV10 is typically 20 to 30% too narrow, by our tests.", "With spin–orbit coupling a gap in r²SCAN+rVV10 is usually too narrow, so it needn't be nearer the real one than the gap without."], "values": {"formation_energy_eV_per_atom": -1.242, "energy_above_hull_meV_per_atom": 40, "cohesive_energy_eV_per_atom": 3.42, "band_gap_eV": 3.85, "gap_is_direct": false, "least_direct_gap_eV": 4.18, "density_g_per_cm3": 3.53, "volume_Å3_per_atom": 29.08, "magnetic_order": "none", "formation_energy_with_spin_orbit_eV_per_atom": -1.234, "band_gap_with_spin_orbit_eV": 3.62, "least_direct_gap_with_spin_orbit_eV": 4.02, "dimensions_of_bonding": 2, "is_polar": true, "nearest_neighbours_Å": {"H–Se": 1.46, "Ca–Se": 2.9, "Ca–I": 3.21}, "neighbours": {"Ca": "3 Se at 2.90 Å and 3 I at 3.21 Å [CaSe₃I₃ octahedron, angles 83 to 103°]", "H": "1 Se at 1.46 Å, facing 3 I at 3.27 Å (Se–H···I 127°, beyond van der Waals contact)", "Se": "1 H at 1.46 Å and 3 Ca at 2.90 Å", "I": "3 Ca at 3.21 Å"}, "lowest_mixture_of_other_formulas": [{"formula": "CaI2", "space_group": "P-3m1", "share_of_atoms": 0.375, "formation_energy_eV_per_atom": -1.849, "structure_is_from": "the Materials Project"}, {"formula": "H2Se", "space_group": "Pbcm", "share_of_atoms": 0.375, "formation_energy_eV_per_atom": -0.012, "structure_is_by_analogy": true}, {"formula": "CaSe", "space_group": "Fm-3m", "share_of_atoms": 0.25, "formation_energy_eV_per_atom": -2.337, "structure_is_from": "the Materials Project"}], "energy_above_that_mixture_meV_per_atom": 40}, "structure": {"cell": {"a": 4.538, "c": 13.048}, "sites": [["Ca", "2b", "1/3", "2/3", 0], ["H", "2a", 0, 0, 0.208], ["Se", "2a", 0, 0, 0.096], ["I", "2b", "1/3", "2/3", 0.3581]], "relaxed_in": "r²SCAN+rVV10", "before_relaxation": {"source": "a calculated one, made by putting other elements into a structure from the Materials Project or the Crystallography Open Database and relaxing it with the learned potential PET-OMat", "space_group": "P6_3mc", "cell": {"a": 4.599, "c": 14.398}, "sites": [["Ca", "2b", "1/3", "2/3", 0], ["H", "2a", 0, 0, 0.1912], ["Se", "2a", 0, 0, 0.0886], ["I", "2b", "1/3", "2/3", 0.3724]]}}, "notes_on_the_results": {"notes": ["DFT reaches this structure both by itself and after a learned potential has taken the relaxation's first steps. No distortion of lower symmetry was looked for, except any that an order of spins or orbitals brings, so the crystal may be unstable against one.", "Through its 3 Se and 3 I, Ca shares edges with 6 Ca.", "The strongest bonds, judged by their lengths, form layers, and the shortest contact between those is H–I at 3.27 Å.", "The formation energy is relative to fcc Ca, H₂ molecules, trigonal Se and solid I₂.", "No moments survive from a start with parallel spins.", "The band gap is indirect, from Γ to M. The least direct gap lies at M."]}, "run_times": {"relaxation_and_ground_state": ["r²SCAN+rVV10 single point, 3 runs (8 atoms, 50 k-points): from 4 s to 14 s (spin-polarised) on 4 vCPUs, summing to 31 s.", "r²SCAN+rVV10 relaxation, 3 runs (8 atoms, 50 k-points): from 8 s to 26 s (both of those: 6 steps) on 4 vCPUs, summing to 44 s.", "r²SCAN+rVV10 relaxation (8 atoms, 192 k-points, 3 steps): 4 s on 16 vCPUs (AMD EPYC).", "r²SCAN+rVV10 single point with band energies, 3 runs (8 atoms, 50 k-points): from 6 s (bands at 19 k-points) to 19 s (bands at 45 k-points) on 4 vCPUs, summing to 36 s.", "r²SCAN+rVV10+SOC single point with band energies, 2 runs (8 atoms, 50 k-points): 10 s (with a search for the band edges over many further k-points) and 13 s (bands at 8 k-points) on 16 vCPUs.", "Together these used 15 vCPU-minutes."]}}